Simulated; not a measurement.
{"formula": "CaRhAs", "space_group": "I4_1md", "property": "Bader charges", "method": {"name": "r²SCAN, with Bader's analysis of the density", "program": "our DFT code", "known_error": "In our tests on over 100 crystals, our DFT code's and VASP's mean charges of an element differed by 0.01 e in the median, and by about 0.3 e at most, in perchlorates, where our DFT code's match a calculation with all the electrons."}, "notes": ["A Bader charge is not an oxidation state: in a salt it's usually smaller, and in an alloy it also counts how the atoms share the space.", "Our own script averages the atoms' charges, and gives any maximum of the density on a bond between two like atoms of a non-metal or metalloid to those atoms.", "Electrons between the atoms, as in an electride, count as an atom's unless the density has a maximum there."], "caution": "The crystal's structure or ground state is in some doubt; see the notes after the results.", "structure": {"cell": {"a": 4.25, "c": 13.856}, "sites": [["Ca", "4a", 0, 0, 0], ["Rh", "4a", 0, 0, 0.4122], ["As", "4a", 0, 0, 0.583]], "relaxed_in": "r²SCAN", "starting_structure": "a calculated one from the Open Quantum Materials Database"}, "values": {"mean_charges_e": {"Ca": 1.44, "Rh": -0.77, "As": -0.67}, "mean_basin_volumes_Å3": {"Ca": 13.7, "Rh": 24.4, "As": 24.4}}, "ground_state": {"method": "r²SCAN", "program": "our DFT code", "energy_above_hull_meV_per_atom": 29, "magnetic_order": "none"}, "notes_on_the_results": {"notes": ["The remaining notes are on the crystal's structure and ground state.", "Another structure of this formula, one from Alexandria in space group P-62m, lies 16 meV per atom below the crystal."]}, "run_times": {"this_property": ["Our DFT code, r²SCAN single point with Bader charges (6 atoms, 800 k-points): 51 s on 4 vCPUs (Intel Xeon)."]}}